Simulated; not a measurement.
{"material": "amorphous Si₈₂Zr₁₈ oxide", "family": "silicate glasses and oxynitrides", "design": {"base": "Si", "second": "Zr", "second_percent": 18, "third": null, "third_percent": 0, "fourth": null, "fourth_percent": 0, "nitrogen": 0}, "nominal_atomic_percent": {"O": 66.67, "Si": 27.33, "Zr": 6.0}, "method": "One cell of this glass, which learned potentials quenched from the melt and DFT then relaxed. One cell's values scatter about the glass's. Springs kept the hot anions from pairing. So fast a quench leaves more disorder than a real glass has, and the composition may really crystallise or unmix. VASP then calculated the cells in r²SCAN+rVV10 at one k-point, without spin. A cell counts as relaxed if no force is over 0.15 eV/Å. A learned potential proposes how the ions follow a strain or a field, and directions in which it slides are pinned. That can leave one cell's modulus a fifth too high. The moduli are Voigt's averages, an upper bound. Neighbours are counted within 1.32 times the cation's usual distance to its three nearest anions, and their means are over the cations. The mean bond length averages each kind of bond's median. The formation energy is from the elements' crystals and molecules, whose runs had their own cutoff and k-meshes, with no correction. The electrons' responses are plain r²SCAN's. The spectrum is of independent electrons on a finer mesh, with the empty bands raised by HSE06's shift. Tauc's line is fitted where α is 30,000 to 200,000 per cm, and no gap is given where it ends well below the cells' lowest transitions. The index is at 633 nm, from ε∞ in a finite field, with that spectrum's dispersion.", "check_against_measurements": {"summary": "Against measurements on dense films and bulk glasses of oxides and oxynitrides, this method's mean error, and its root-mean-square error in a change, were: density 1% low and 5% (45 cases); Young's modulus 18% low and 21% (29 cases); index 1% high and 3% (34 cases); dielectric constant κ 3% low and 37% (76 cases); Tauc gap 13% low and 23% (31 cases, and 1 with no value). Over amorphous materials of all sorts, they were 1% high and 2% for 50 bond lengths, and 1% high and 13% for 53 coordination numbers. No formation energy or thermal conductivity was compared.", "properties": {"density": {"bar": "met", "least_change_taken_as_resolved": "12%"}, "Young's modulus": {"bar": "missed, with an error in a change of 21% (23% among films), against a bar of 11% and 64% for predicting no change", "least_change_taken_as_resolved": "26%"}, "refractive index": {"bar": "missed, with an error in a change of 4.1% among films, against a bar of 3.5% and 19% for predicting no change", "least_change_taken_as_resolved": "7%"}, "dielectric constant κ": {"bar": "missed, with an error in a change of 37% (45% among films), against a bar of 15% and 90% for predicting no change", "least_change_taken_as_resolved": "45%"}, "Tauc gap": {"bar": "missed, with an error in a change of 23%, against a bar of 9% and 39% for predicting no change", "least_change_taken_as_resolved": "26%"}, "mean bond length": {"bar": "missed, with an error in a change of 2.7% among films, against a bar of 2% and 22% for predicting no change", "least_change_taken_as_resolved": "4%"}, "mean coordination number": {"bar": "missed, with an error in a change of 13% (15% among films), against a bar of 10% and 69% for predicting no change", "least_change_taken_as_resolved": "17%"}}}, "atoms_in_the_cell": {"O": 66, "Si": 27, "Zr": 6}, "density_g_per_cm3": 2.73, "youngs_modulus_gpa": 61.906, "mean_coordination": 4.273, "mean_bond_length_angstrom": 1.726, "formation_energy_ev_per_atom": -3.076, "bulk_modulus_gpa": 43.156, "shear_modulus_gpa": 24.548, "failures": [], "structure_from_the_learned_potential": {"cubic_cell_side_angstrom": 11.276, "positions_angstrom": {"O": [[7.417, 10.803, 6.503], [9.915, 3.074, 1.241], [5.031, 6.203, 6.502], [1.438, 7.369, 0.928], [4.798, 2.844, 8.407], [8.824, 4.335, 3.3], [11.017, 0.339, 3.643], [7.826, 1.156, 0.012], [9.53, 5.481, 6.315], [9.601, 7.906, 1.393], [7.531, 6.861, 7.427], [7.201, 10.877, 9.167], [3.053, 9.455, 8.418], [0.316, 1.71, 8.305], [10.507, 2.756, 3.944], [8.293, 1.717, 2.661], [3.028, 6.697, 4.453], [6.68, 4.419, 7.582], [2.646, 7.252, 6.961], [3.968, 10.835, 2.688], [10.081, 3.116, 9.932], [5.499, 2.708, 5.901], [5.514, 6.425, 9.007], [7.01, 1.747, 7.775], [5.382, 4.8, 10.997], [3.568, 4.028, 4.727], [1.567, 10.332, 2.278], [10.471, 10.383, 1.293], [7.857, 6.668, 4.04], [5.812, 11.273, 4.5], [3.725, 5.14, 2.28], [4.735, 2.119, 3.439], [10.523, 5.349, 0.123], [10.49, 6.621, 3.613], [3.384, 4.868, 9.241], [2.346, 3.241, 7.432], [0.498, 8.965, 7.81], [5.367, 6.785, 3.714], [0.662, 4.858, 2.709], [2.738, 2.228, 9.777], [0.724, 1.736, 5.801], [9.955, 7.085, 8.437], [8.029, 9.883, 4.033], [3.124, 9.457, 0.382], [1.344, 7.348, 9.283], [6.106, 8.826, 5.472], [2.076, 3.223, 0.759], [0.934, 4.862, 5.513], [9.403, 8.087, 6.039], [9.669, 0.473, 9.626], [6.181, 4.373, 4.045], [6.146, 0.507, 1.887], [3.746, 6.956, 10.874], [3.565, 9.72, 5.953], [6.493, 3.029, 1.26], [8.073, 4.458, 11.065], [1.766, 2.04, 3.448], [8.424, 9.848, 11.128], [3.677, 7.779, 2.125], [2.567, 0.585, 7.294], [5.05, 11.123, 7.696], [10.655, 8.765, 10.384], [0.546, 1.34, 10.877], [6.747, 5.63, 1.793], [2.897, 0.735, 0.633], [10.929, 9.075, 3.565]], "Si": [[2.035, 1.872, 11.188], [1.987, 8.271, 8.064], [5.146, 0.546, 3.152], [4.494, 5.783, 10.079], [0.026, 10.335, 2.693], [2.948, 7.871, 0.674], [3.334, 3.312, 8.791], [9.642, 4.023, 11.205], [6.042, 2.958, 7.394], [9.782, 9.189, 0.425], [10.76, 1.659, 9.693], [7.218, 1.595, 1.43], [9.345, 2.934, 2.745], [6.216, 5.977, 7.615], [1.478, 1.766, 7.21], [3.902, 6.505, 3.055], [9.112, 6.869, 7.048], [2.904, 10.645, 1.482], [0.438, 1.645, 4.22], [6.882, 10.202, 5.092], [11.113, 8.036, 9.031], [8.281, 11.23, 10.305], [5.04, 3.329, 4.495], [6.701, 5.795, 3.409], [6.649, 0.155, 7.768], [3.57, 10.576, 7.326], [6.687, 4.503, 0.634]], "Zr": [[4.403, 7.94, 5.569], [2.259, 3.783, 2.615], [10.343, 4.971, 4.591], [2.64, 5.292, 6.054], [11.114, 6.487, 1.623], [9.184, 8.242, 4.098]]}}, "structure_relaxed_by_dft": {"cubic_cell_side_angstrom": 11.283, "positions_angstrom": {"O": [[7.421, 10.809, 6.51], [9.919, 3.081, 1.236], [5.026, 6.212, 6.499], [1.432, 7.387, 0.92], [4.798, 2.861, 8.408], [8.833, 4.33, 3.31], [11.04, 0.329, 3.65], [7.832, 1.156, 0.013], [9.542, 5.481, 6.335], [9.6, 7.915, 1.41], [7.533, 6.872, 7.429], [7.206, 10.889, 9.176], [3.066, 9.458, 8.418], [0.319, 1.719, 8.311], [10.529, 2.75, 3.93], [8.302, 1.714, 2.658], [3.023, 6.678, 4.449], [6.683, 4.43, 7.575], [2.646, 7.262, 6.955], [3.97, 10.842, 2.69], [10.09, 3.124, 9.937], [5.507, 2.704, 5.906], [5.51, 6.433, 9.005], [7.02, 1.755, 7.782], [5.389, 4.808, 11.0], [3.566, 4.026, 4.733], [1.572, 10.333, 2.269], [10.477, 10.388, 1.302], [7.863, 6.665, 4.048], [5.819, 11.272, 4.504], [3.742, 5.132, 2.279], [4.741, 2.117, 3.447], [10.524, 5.367, 0.129], [10.494, 6.612, 3.631], [3.382, 4.878, 9.255], [2.35, 3.248, 7.435], [0.501, 8.985, 7.821], [5.367, 6.793, 3.711], [0.661, 4.864, 2.704], [2.742, 2.241, 9.791], [0.732, 1.739, 5.801], [9.96, 7.107, 8.442], [8.036, 9.882, 4.042], [3.132, 9.467, 0.378], [1.349, 7.35, 9.281], [6.103, 8.823, 5.492], [2.07, 3.232, 0.773], [0.936, 4.837, 5.515], [9.401, 8.095, 6.031], [9.678, 0.476, 9.635], [6.174, 4.381, 4.052], [6.148, 0.507, 1.894], [3.746, 6.962, 10.885], [3.562, 9.741, 5.95], [6.497, 3.031, 1.263], [8.078, 4.461, 11.073], [1.78, 2.036, 3.445], [8.438, 9.857, 11.134], [3.665, 7.778, 2.13], [2.57, 0.59, 7.307], [5.055, 11.141, 7.7], [10.671, 8.768, 10.403], [0.547, 1.349, 10.886], [6.756, 5.63, 1.797], [2.902, 0.743, 0.636], [10.953, 9.06, 3.558]], "Si": [[2.038, 1.882, 11.202], [1.989, 8.281, 8.064], [5.148, 0.543, 3.16], [4.498, 5.793, 10.085], [0.036, 10.332, 2.697], [2.949, 7.882, 0.672], [3.333, 3.322, 8.798], [9.649, 4.034, 11.209], [6.048, 2.964, 7.399], [9.79, 9.193, 0.432], [10.769, 1.666, 9.698], [7.22, 1.594, 1.431], [9.357, 2.931, 2.743], [6.216, 5.988, 7.611], [1.481, 1.773, 7.214], [3.902, 6.502, 3.052], [9.117, 6.88, 7.051], [2.911, 10.655, 1.478], [0.449, 1.641, 4.221], [6.884, 10.197, 5.104], [11.125, 8.047, 9.04], [8.289, 11.24, 10.311], [5.039, 3.329, 4.504], [6.7, 5.798, 3.414], [6.655, 0.161, 7.775], [3.576, 10.592, 7.33], [6.689, 4.507, 0.635]], "Zr": [[4.387, 7.953, 5.566], [2.263, 3.79, 2.628], [10.344, 4.96, 4.607], [2.638, 5.29, 6.066], [11.126, 6.494, 1.638], [9.191, 8.241, 4.085]]}}, "run_times": ["melt and quench on the learned potential PET-MAD-S 1.6, 4 runs (99 atoms): 9,309 to 10,165 s each on 4 vCPUs (AMD EPYC).", "r²SCAN+rVV10 relaxation in VASP, 6 runs (99 to 102 atoms): 240 to 443 s each on 16 vCPUs (AMD EPYC, Intel Xeon).", "r²SCAN response to a field in VASP, 4 runs (99 atoms): 1,255 to 1,680 s each on 16 vCPUs (AMD EPYC, Intel Xeon).", "r²SCAN response to a field in VASP (again, by damped steps, as the Born charges had missed their sum rule), 3 runs (99 atoms): 1,041 to 1,301 s each on 16 vCPUs (Intel Xeon).", "r²SCAN+rVV10 force constants in VASP, 4 runs (99 atoms): 259 to 692 s each on 16 vCPUs (AMD EPYC, Intel Xeon).", "r²SCAN+rVV10 elastic constants in VASP, 6 runs (99 to 102 atoms): 603 to 1,055 s each on 16 vCPUs (AMD EPYC, Intel Xeon).", "HSE06 levels in VASP, 4 runs (99 atoms): 132 to 212 s each on 16 vCPUs (AMD EPYC, Intel Xeon).", "r²SCAN optical spectrum in VASP, 4 runs (99 atoms): 430 to 635 s each on 16 vCPUs (Intel Xeon).", "melt and quench on the learned potential PET-MAD-S 1.6 (with VASP's single points, to correct its pressure), 2 runs (99 to 102 atoms): 5,628 to 7,734 s each on 4 vCPUs (AMD EPYC)."]}